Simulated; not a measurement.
{"formula": "FrMgVF6", "space_group": "Imma", "property": "band gap", "method": {"name": "HSE06, without phonons or spin–orbit coupling, but for the values that name the coupling", "program": "dft", "known_error": "In our tests on 44 magnetic insulators of 3d metals, HSE06 missed the measured gap, mostly an edge of absorption, by 0.7 eV on average, and was usually too wide."}, "notes": ["Excitations within a partly filled d shell can absorb light far below this gap.", "That is with the moments along c, and is only an estimate, since a magnet's band edges may be other states in the two methods.", "Coordinates of k are in the reciprocal axes of the conventional cell.", "The remaining notes are on the crystal's structure and ground state.", "Nearly all the compounds of Fr from which the hull is built are copies of like elements' compounds, so a missing competing phase is likelier than usual.", "r²SCAN+U can choose the wrong magnetic order, or give one to a crystal that really has none."], "values": {"band_gap_eV": 3.76, "gap_type": "indirect, but nearly direct", "valence_top_at": "Γ", "conduction_bottom_at": "zone-boundary point k = (0, 0, 1)", "least_direct_gap_eV": 3.77, "least_direct_gap_at": "zone-boundary point k = (0, 0, 1)", "band_gap_with_spin_orbit_eV": 3.76, "sizes_of_the_largest_moments_within_atomic_spheres_μB": {"V": 1.53}}, "structure": {"cell": {"a": 7.281, "b": 7.449, "c": 10.361}, "sites": [["Fr", "4e", 0, 0.25, 0.6175], ["Mg", "4c", 0.25, 0.25, 0.25], ["V", "4a", 0, 0, 0], ["F", "4e", 0, 0.25, 0.3155], ["F", "4e", 0, 0.25, 0.9304], ["F", "16j", 0.1876, 0.0577, 0.1225]], "relaxed_in": "r²SCAN+U (U = 1 eV on V)", "starting_structure": "a guess, made by putting other elements into another crystal's structure, with its cell estimated from like compounds, by learned potentials and a fit to DFT's volumes"}, "ground_state": {"method": "r²SCAN+U", "program": "dft", "energy_above_hull_meV_per_atom": 0, "band_gap_eV": 1.96, "band_gap_with_spin_orbit_eV": 1.95, "magnetic_order": "antiferromagnetic"}, "notes_on_the_results": {"notes": ["Spin–orbit coupling doesn't change the gap in r²SCAN+U on this structure, and so is taken not to change HSE06's."]}, "run_times": {"this_property": ["HSE06 single point with band energies (18 atoms, 3×3×3 k-mesh, bands at 4 k-points, spin-polarised): 42 s on 32 vCPUs (Intel Xeon)."]}}